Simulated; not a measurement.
{"formula": "BiScIrO6", "space_group": "P-31c", "property": "refractive index and optical absorption", "method": {"name": "r²SCAN by independent particles, moved to HSE06's gap, without excitons, local fields, phonons or spin–orbit coupling", "program": "dft", "known_error": "In our test on PbTe, whose gap spin–orbit coupling nearly closes, this method falsely made it a solar cell of 28% efficiency."}, "notes": ["Spin–orbit coupling, which is left out, may change the gap and this spectrum.", "The onsets share the error of HSE06's gap. In our one test on a magnet of a 4d or 5d metal HSE06's gap was about 2 eV wider than the measured one, and in 44 magnetic insulators of 3d metals it missed by 0.7 eV on average.", "The remaining notes are on the crystal's structure and ground state.", "The magnetic orders were compared without spin–orbit coupling, which is strong on Ir, and can change which is lowest.", "r²SCAN can choose the wrong magnetic order, or give one to a crystal that really has none."], "caution": "Some of these results are doubtful; see the notes after them.", "structure": {"cell": {"a": 5.291, "c": 9.725}, "sites": [["Bi", "2b", 0, 0, 0], ["Sc", "2c", "1/3", "2/3", 0.25], ["Ir", "2d", "2/3", "1/3", 0.25], ["O", "12i", 0.0223, 0.3736, 0.6384]], "relaxed_in": "r²SCAN", "starting_structure": "a calculated one from the Alexandria database"}, "values": {"refractive_index_at_long_wavelengths": 3.62, "electronic_permittivity": 13.1, "refractive_index_at_589_nm": 2.23, "refractive_index_at_589_nm_by_polarisation": {"across c": 2.21, "along c": 2.26}, "birefringence_at_long_wavelengths": 0.117, "birefringence_at_589_nm": 1.381, "abbe_number": null, "onset_of_direct_absorption_at_1_per_μm_eV": 0.71, "onset_above_band_gap_eV": 0.13, "onset_of_direct_absorption_at_10_per_μm_eV": 1.03, "direct_absorption_at_589_nm_per_μm": 28, "efficiency_of_an_ideal_solar_cell_0.5_μm_thick_by_direct_absorption_percent": 17.1}, "ground_state": {"method": "r²SCAN", "program": "dft", "energy_above_hull_meV_per_atom": 39, "magnetic_order": "antiferromagnetic"}, "notes_on_the_results": {"notes": ["Spin–orbit coupling takes much of r²SCAN's gap, so this spectrum, which lacks it, may be far from the real one.", "Every transition is moved up by 0.49 eV, which makes the least direct gap 0.65 eV, as in HSE06. The band gap in HSE06 is 0.59 eV, and without phonons nothing is absorbed between the two.", "The transition across r²SCAN's least direct gap is forbidden or nearly so: its Kane energy 2|p|²/m is under 0.01 eV. The first transition at that point whose mean Kane energy is 1 eV or more lies 2.18 eV higher.", "Some polarisation reaches 1 per μm at 0.68 eV, and at 0.93 eV all of them do, a spread of 0.25 eV. By axis, it is first reached at 0.72 eV across c and 0.70 eV along c.", "Up to 8 eV, the mean ε₂, smoothed, has a peak of 16 at 1.6 eV.", "Light of 589 nm lies above the direct gap, so the index there is the real part of a complex one, which we haven't tested and which can change fast with the wavelength. The mean index rises by 0.2356 from 656 to 486 nm, for an Abbe number of 5.2, which doesn't count, since the crystal absorbs at or near those wavelengths.", "Sunlight (AM1.5G) offers 63.0 mA/cm² above the band gap of 0.59 eV, of which a film 500 nm thick on a mirror, with no reflection at its front, absorbs 58.5 by direct transitions. With only the radiative loss of a perfect absorber with that gap, a film's efficiency would be 17.1%. That is as uncertain as the absorption near the edge.", "The shift exceeds the gap that it corrects, so the strength of the absorption near the edge is uncertain. Where that absorption is strong, the index is uncertain too, even at long wavelengths. In a magnet one shift for all transitions is crude, and those within an ion's own shell, which colour many such crystals, are missing. Its magnetic order, with its orbitals, has less symmetry than the given structure, and so adds to any difference between polarisations. Domains, or warmth, would average that part out. With Bi, spin–orbit coupling could lower the edge by anything from almost nothing to about 1.2 eV, depending on which states form it. If p, d or f levels of Bi and Ir form a band edge, spin–orbit coupling mixes them, which can brighten a weak or forbidden transition, though not one that parity forbids, and can shrink the spread between polarisations.", "The order of its spins splits polarisations that the given structure makes alike, so the spread of the onsets is unsure, and the birefringence may owe something to that order.", "HSE06 can hold up moments and open a false gap in a compound of a 4d or 5d metal that is really a metal, as many ruthenates and molybdates are.", "The remaining notes are on the crystal's structure and ground state.", "Without a U, the gap in r²SCAN of a compound with moments on an open d shell can be several times too narrow."]}, "run_times": {"this_property": ["HSE06 single point with band energies, 2 runs (36 atoms, 16 k-points, spin-polarised): 96 s (bands at 5 k-points) and 2.3 min (bands at 9 k-points) on 16 vCPUs (AMD EPYC).", "PBEsol+U single point, 6 runs (36 atoms, 6 k-points, spin-polarised): 18 to 20 s each on 4 vCPUs (AMD EPYC), summing to 1.9 min.", "PBEsol+U search for the lowest filling of the orbitals (36 atoms, 6 k-points, spin-polarised, light settings): 41 s on 4 vCPUs (AMD EPYC).", "HSE06 single point with band energies (36 atoms, 16 k-points, bands at 9 k-points, spin-polarised): 14 min on 16 vCPUs (AMD EPYC).", "r²SCAN single point with independent-particle optics, 2 runs (36 atoms, 180 k-points, spin-polarised): 1.7 min (1 k-point for the optics, 81 empty bands) and 74 min (143 empty bands) on 16 vCPUs (AMD EPYC).", "Together these used 25 vCPU-hours."]}}